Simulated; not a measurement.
{"film": "amorphous In–Ga oxide (In:Ga = 1:1)", "defect": "an oxygen vacancy", "method": "Plane-wave PAW DFT in VASP 6.6.1, with the potentials In_d, Ga_d_GW, Zn, O and H, at 450 eV, in a periodic amorphous cell of about 72 metal atoms, made self-consistent at the one k-point (¼, ¼, ¼). Each run begins with a rough one in PBEsol, which in a charged cell gives a BRMIX warning, as it starts from neutral atoms. Every run is a single point at a structure that r²SCAN relaxed in our DFT code, in a cell that a learned potential had quenched. A defect's structure is a minimum from a search about one site. It needn't be the lowest there, nor its charge the stable one. The cell has one defect for about 100 O, and a uniform background cancels any charge. Its O are matched to the perfect film's by the least movement, which also names any vacant site, and a distance from the defect is from the nearest of that site and its H. r²SCAN and LAK are meta-GGAs, and HSE06 is a screened hybrid. A quadrupole coupling, as NMR sees it, is C_Q = eQV_zz/h, where V_zz is the largest principal value in size of the electric field gradient at the nucleus, with the atoms at rest and no spin. η is that tensor's asymmetry, from 0 to 1, and near 1 the sign of C_Q means little. Q is 2.85783 for ²H, −25.58 for ¹⁷O, 772 for ¹¹⁵In, 107 for ⁷¹Ga and 122 for ⁶⁷Zn, in mb (Pyykkö, Mol. Phys. 116, 1328, 2018), the last good to 8%. The cores are frozen, so their polarisation is left out. The atoms described are any H, any hydroxyl's O, the nearest metal to any H on metal and, where electrons are trapped, the nearby metal or pair of metals whose spheres gain most s electrons in r²SCAN. Beside an H, those must also match the metals that hold the electrons in our DFT code. If that leaves no O or no metal, the most changed one is added, which is that within 4 Å whose 1s level the defect moves most, up or down. In, Ga and Zn count as bonded to O within 2.65, 2.35 and 2.5 Å, and to H within 2.45, 2.2 and 2.25, and H to O within 1.3.", "film's_making": "The film is modelled by 8 cubic, periodic and stoichiometric cells of 180 atoms, with no surface and no hydrogen of their own. A learned potential cooled each from a melt, at 10 K/ps from 1,900 to 700 K, at no pressure. r²SCAN relaxed the cells to zero pressure, though a cube keeps a shear stress of about 1 GPa, and aged them: it put a vacancy (neutral, and +2) or a proton at each O, or a hydride beside each metal atom, relaxed, undid that and relaxed again, and kept any form that was over 0.04 eV lower with no O–O or metal–metal bond. A wider search can still find lower ones. A sputtered or ALD film isn't made so, and its structure may differ.", "known_errors": "Against PySCF's r²SCAN with all electrons in 11 small molecules, the gradients at In, Ga and Zn were on average 10 to 12% too small with the usual potentials, and 2 to 4% with semicore ones, which free the next s and p shells. With either they were about 4% too small at O, and 3% too large at H. In four cells of amorphous InGaZnO₄, semicore potentials raised In's by 10%, Ga's by 9% and Zn's by 4%. No value here is corrected for that. In five defects' cells with the usual potentials, a cutoff of 600 eV or four k-points moved an element's in r²SCAN by under 1% on average. No larger cell was tried, and no second code has repeated a film.", "lab_check": "Against seven measured couplings of Zn, Ga and O in crystalline oxides and hydroxides, r²SCAN's median miss was 20%, which misses our bar of 15%, LAK's 20% and HSE06's 18%. r²SCAN's were 20 to 26% too small at three Ga, 43% at the one Zn, and up to 17% too large at three O. With semicore potentials, which we tried afterwards, its median miss was 18%. We found none at In or H, or in a film.", "series": "Quadrupole couplings: oxygen vacancies in amorphous In–Ga oxide (In:Ga = 1:1)", "cell": {"name": "cell 3, site 133", "atoms_with_no_defect": "In36 Ga36 O108", "side_Å": 13.2, "film's_density_g/cm³": 6.02}, "charge": "+2", "metals_about_the_vacant_site_in_the_perfect_film": "In2Ga", "atoms_within_4_Å_of_the_defect_or_described_below,_by_their_numbers_in_this_cell,_xyz_in_Å": "the vacant site: 0.00 0.00 0.00; O 77: 1.11 -0.86 1.68; In 26: 1.26 1.25 1.29; In 12: 0.83 -1.21 -1.63; Ga 41: -2.03 -1.02 0.24; O 159: -0.99 -1.96 -0.96; O 140: -2.39 0.65 -0.58; O 78: -1.69 -0.96 2.01; O 174: 0.63 2.89 0.03; O 143: -0.69 -0.04 -3.06; O 135: 2.50 -1.91 -0.48; O 92: 3.05 1.04 0.21; O 151: 2.12 0.18 -2.60; O 95: 0.15 1.83 2.88; Ga 52: 2.72 -1.69 1.31; Ga 61: -2.35 0.62 -2.48; In 24: -0.09 -2.20 2.91; Ga 43: 3.43 1.05 -1.60", "nuclei": [{"nucleus": "¹⁷O of atom 159", "is": "the most changed O within 4 Å", "neighbours_(and_how_many_O_each_metal_has)": "Ga at 1.84 Å (4 O), Ga at 1.92 Å (4 O), In at 2.09 Å (5 O)", "from_the_defect_Å": 2.4, "in_the_perfect_film": "Ga at 1.81 Å (4 O), Ga at 1.89 Å (5 O), In at 2.16 Å (6 O)", "moved_from_there_Å": 0.18, "in_the_perfect_film_in_r²SCAN": {"C_Q_MHz": 4.2, "η": 0.88}, "C_Q_MHz": {"r²SCAN": 6.34, "LAK": 5.95, "HSE06": 6.56}, "η": {"r²SCAN": 0.36, "LAK": 0.39, "HSE06": 0.35}}, {"nucleus": "¹¹⁵In of atom 12", "is": "the most changed metal within 4 Å", "neighbours": "O at 2.06, 2.09, 2.12, 2.15 and 2.39 Å; nearest metal In at 3.29 Å", "from_the_defect_Å": 2.2, "in_the_perfect_film": "O at 2.02, 2.09, 2.16, 2.19, 2.21 and 2.61 Å; nearest metal Ga at 3.05 Å", "moved_from_there_Å": 0.19, "in_the_perfect_film_in_r²SCAN": {"C_Q_MHz": -320, "η": 0.75}, "C_Q_MHz": {"r²SCAN": -191, "LAK": -188, "HSE06": -203}, "η": {"r²SCAN": 0.58, "LAK": 0.57, "HSE06": 0.59}}], "other_atoms_within_4_Å": {"columns": "the atom (and its neighbours), its distance from the defect in Å, C_Q in MHz in the perfect film in r²SCAN, the same here in r²SCAN, LAK and HSE06, and η here in r²SCAN", "rows": ["O 77 (In2Ga, was In3Ga) 2.19 -3.23 5.31 4.95 5.59 0.37", "In 26 (5 O, was 6 O) 2.20 209 355 350 373 0.63", "Ga 41 (4 O, was 5 O) 2.29 11.1 -16.2 -16.2 -17.0 0.26", "O 140 (Ga3) 2.54 5.93 5.18 4.86 5.35 0.15", "O 78 (In2Ga) 2.80 6.14 5.92 5.47 6.18 0.25", "O 174 (InGa2) 2.96 6.41 6.15 5.81 6.32 0.57", "O 143 (In3Ga) 3.14 3.53 3.22 3.13 3.27 0.38", "O 135 (In2Ga) 3.19 5.07 5.64 5.21 5.89 0.33", "O 92 (In2Ga) 3.23 4.60 4.60 4.32 4.78 0.38", "O 151 (In3Ga) 3.36 -2.16 3.03 2.84 3.16 0.71", "O 95 (In2Ga) 3.42 5.76 5.65 5.24 5.88 0.31", "Ga 52 (4 O) 3.46 23.4 17.5 17.5 18.1 0.79", "Ga 61 (4 O) 3.47 -3.5 10.0 10.2 10.3 0.88", "In 24 (5 O) 3.65 -252 -218 -216 -229 0.60", "Ga 43 (4 O) 3.93 6.6 6.2 6.2 6.4 0.97"]}, "run_times": ["r²SCAN ground state, with core levels and field gradients, in VASP, 2 runs (179 to 180 atoms): 501 to 634 s each on 16 vCPUs (Intel Xeon).", "LAK ground state, with core levels and field gradients, in VASP (179 atoms): 732 s on 16 vCPUs (Intel Xeon).", "HSE06 ground state, with core levels and field gradients, in VASP (179 atoms): 3,224 s on 16 vCPUs (AMD EPYC)."]}